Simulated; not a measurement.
{"series": "Exchange of Et in ZnEt2 with a co-reactant, in the gas", "what_changes": "the co-reactant", "about": "These values are gathered from the members' own records, and the series may have further members that aren't given here. A pair of members is compared in the methods that have both. The methods disagree on it if two put it in opposite orders, each by more than any stated margin, and it's otherwise too close to tell if one is within that margin. Signs are counted likewise. A percentage is null where the mean size is within the margin. Agreement between methods doesn't show that they're right.", "quantities": [{"quantity": "the reaction's enthalpy at 298 K, in kJ/mol", "methods_and_checks": ["Single points, in Gaussian bases, on PBE0-D3(BJ) structures, with shared vibrational and spin–orbit terms. CCSD(T) is in a triple-zeta basis, with MP2's correction to quadruple zeta. A member may never have been made. The check that follows covers only the members that are marked as within it. On 30 measured exchange enthalpies (nearly all the mean, per ligand, of replacing all of a centre's halides, methyls or hydrides with HF or water), ωB97M-V is off by a mean of 5 kJ/mol (11%), and passes the marks that were set beforehand."], "members": [{"member": "HF, which leaves F on the centre and gives H–Et", "ωB97M-V": -116.6, "PBE0-D3(BJ)": -112.3, "r²SCAN-D4": -122.4, "ωB97M(2)": -115.7, "CCSD(T)": -106.6}, {"member": "NH3, which leaves NH2 on the centre and gives H–Et", "ωB97M-V": -48.4, "PBE0-D3(BJ)": -46.2, "r²SCAN-D4": -50.5, "ωB97M(2)": -49.7, "CCSD(T)": -47.3}, {"member": "H2O, which leaves OH on the centre and gives H–Et", "ωB97M-V": -75.8, "PBE0-D3(BJ)": -72.8, "r²SCAN-D4": -81.2, "ωB97M(2)": -77.7, "CCSD(T)": -71.9}, {"member": "H2S, which leaves SH on the centre and gives H–Et", "ωB97M-V": -122.9, "PBE0-D3(BJ)": -126.1, "r²SCAN-D4": -126.8, "ωB97M(2)": -122.4, "CCSD(T)": -118.0}], "agreement": {"margin": 4.0, "all methods": {"on_each_member's_sign": {"agree": 4, "disagree": 0}, "on_each_pair's_order": {"agree": 6, "disagree": 0}}, "PBE0-D3(BJ) against ωB97M-V": {"on_each_member's_sign": {"agree": 4, "disagree": 0}, "on_each_pair's_order": {"agree": 6, "disagree": 0}, "mean_difference": 1.58, "mean_absolute_difference_as_percent_of_the_mean_size": 3.5, "mean_absolute_difference_in_changes_between_members_as_percent_of_their_mean_size": 8.8}, "r²SCAN-D4 against ωB97M-V": {"on_each_member's_sign": {"agree": 4, "disagree": 0}, "on_each_pair's_order": {"agree": 6, "disagree": 0}, "mean_difference": -4.3, "mean_absolute_difference_as_percent_of_the_mean_size": 4.7, "mean_absolute_difference_in_changes_between_members_as_percent_of_their_mean_size": 4.8}, "ωB97M(2) against ωB97M-V": {"on_each_member's_sign": {"agree": 4, "disagree": 0}, "on_each_pair's_order": {"agree": 6, "disagree": 0}, "mean_difference": -0.45, "mean_absolute_difference_as_percent_of_the_mean_size": 1.3, "mean_absolute_difference_in_changes_between_members_as_percent_of_their_mean_size": 3.9}, "CCSD(T) against ωB97M-V": {"on_each_member's_sign": {"agree": 4, "disagree": 0}, "on_each_pair's_order": {"agree": 6, "disagree": 0}, "mean_difference": 4.97, "mean_absolute_difference_as_percent_of_the_mean_size": 5.5, "mean_absolute_difference_in_changes_between_members_as_percent_of_their_mean_size": 10.5}}}, {"quantity": "the saddle point's enthalpy over the separate reactants at 298 K, in kJ/mol", "methods_and_checks": ["Single points, in Gaussian bases, on PBE0-D3(BJ) structures, with shared vibrational and spin–orbit terms. CCSD(T) is in a triple-zeta basis, with MP2's correction to quadruple zeta. A member may never have been made. The check that follows covers only the members that are marked as within it. A check on 9 measured activation energies (of β-hydride elimination from alkyls of B, Al and Ga, and of the decay of SiH4, Si2H6 and GeH4) missed its marks, as only 5 gave a saddle in PBE0. With ωB97M-V added for such saddles, 9 of the same cases give one, and ωB97M-V is off by a mean of 10 kJ/mol (6.3%), and most on Si2H6, whose saddle lies under its products. Its changes between like molecules are 83% off, and too few are clear for a verdict. Any complex of the two reactants isn't calculated here. Where a Lewis acid meets a base such as NH3 or H2O, the barrier from their complex can be higher by 100 kJ/mol or more."], "members": [{"member": "HF, which leaves F on the centre and gives H–Et", "ωB97M-V": 30.1, "PBE0-D3(BJ)": 23.4, "r²SCAN-D4": 13.1, "ωB97M(2)": 35.0, "CCSD(T)": 34.9}, {"member": "NH3, which leaves NH2 on the centre and gives H–Et", "ωB97M-V": 107.4, "PBE0-D3(BJ)": 95.2, "r²SCAN-D4": 91.0, "ωB97M(2)": 110.2, "CCSD(T)": 104.4}, {"member": "H2O, which leaves OH on the centre and gives H–Et", "ωB97M-V": 74.2, "PBE0-D3(BJ)": 65.6, "r²SCAN-D4": 57.5, "ωB97M(2)": 77.1, "CCSD(T)": 73.3}, {"member": "H2S, which leaves SH on the centre and gives H–Et", "ωB97M-V": 73.0, "PBE0-D3(BJ)": 51.5, "r²SCAN-D4": 45.6, "ωB97M(2)": 74.8, "CCSD(T)": 69.6}], "agreement": {"margin": 4.0, "all methods": {"on_each_member's_sign": {"agree": 4, "disagree": 0}, "on_each_pair's_order": {"agree": 5, "disagree": 0, "too_close_to_tell": 1}}, "PBE0-D3(BJ) against ωB97M-V": {"on_each_member's_sign": {"agree": 4, "disagree": 0}, "on_each_pair's_order": {"agree": 5, "disagree": 0, "too_close_to_tell": 1}, "mean_difference": -12.3, "mean_absolute_difference_as_percent_of_the_mean_size": 17.2, "mean_absolute_difference_in_changes_between_members_as_percent_of_their_mean_size": 20.6}, "r²SCAN-D4 against ωB97M-V": {"on_each_member's_sign": {"agree": 4, "disagree": 0}, "on_each_pair's_order": {"agree": 5, "disagree": 0, "too_close_to_tell": 1}, "mean_difference": -19.4, "mean_absolute_difference_as_percent_of_the_mean_size": 27.2, "mean_absolute_difference_in_changes_between_members_as_percent_of_their_mean_size": 14.3}, "ωB97M(2) against ωB97M-V": {"on_each_member's_sign": {"agree": 4, "disagree": 0}, "on_each_pair's_order": {"agree": 5, "disagree": 0, "too_close_to_tell": 1}, "mean_difference": 3.1, "mean_absolute_difference_as_percent_of_the_mean_size": 4.4, "mean_absolute_difference_in_changes_between_members_as_percent_of_their_mean_size": 4.0}, "CCSD(T) against ωB97M-V": {"on_each_member's_sign": {"agree": 4, "disagree": 0}, "on_each_pair's_order": {"agree": 5, "disagree": 0, "too_close_to_tell": 1}, "mean_difference": -0.625, "mean_absolute_difference_as_percent_of_the_mean_size": 4.3, "mean_absolute_difference_in_changes_between_members_as_percent_of_their_mean_size": 11.5}}}]}